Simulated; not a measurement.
{"formula": "MoSi2", "space_group": "I4/mmm", "property": "the elastic constants, and the bulk, shear and Young's moduli", "method": {"name": "small strains, starting from the crystal as relaxed in AM05", "program": "VASP 6.6.1", "run_in": "AM05", "as_run": ["VASP strained the relaxed crystal, in AM05."], "in_general": "The cell is strained slightly along each independent direction, its atoms are relaxed, and the elastic constants are read from the stresses, in the ground state's own method and magnetic order. The moduli are Hill's means for a dense polycrystal at 0 K. They say how a perfect crystal gives at first, and nothing of when it yields or breaks. Our DFT code, VASP or ABINIT gives the forces and stresses, and our own scripts fit the constants to them. Outside our DFT code they also relax the atoms, and they correct VASP's stress for its cutoff."}, "notes": ["VASP strained the relaxed crystal, in AM05."], "structure": {"cell": {"a": 3.182, "c": 7.811}, "sites": [["Mo", "2a", 0, 0, 0], ["Si", "4e", 0, 0, 0.3349]], "relaxed_in": "AM05", "starting_structure": "a measured one from the Crystallography Open Database"}, "values": {"bulk_modulus_in_GPa": 226, "shear_modulus_in_GPa": 195, "Young's_modulus_in_GPa": 455}, "notes_on_the_results": {"notes": ["Elastic constants in GPa (atoms relaxed under strains of about 2%, x along a and y in the plane of a and b): C₁₁ = 423, C₁₂ = 130, C₁₃ = 99.5, C₃₃ = 539, C₄₄ = 213, C₆₆ = 209.", "A polycrystal, by Hill's mean: bulk modulus 226 GPa, shear modulus 195 GPa, Young's modulus 455 GPa, Poisson's ratio 0.16."]}, "run_times": {"this_calculation": ["The learned potential PET-OMat, finite-difference Hessian to precondition DFT's relaxation, 4 runs (3 atoms): 13 to 16 s each on 4 vCPUs (Intel Xeon), summing to 55 s.", "VASP, AM05 relaxation in a fixed cell for the elastic constants, 4 runs (3 atoms, 23×23×23 k-mesh, 2 steps): 4.2 to 9.5 min each on 16 vCPUs (AMD EPYC), summing to 28 min.", "Together these used 7.5 vCPU-hours."]}}